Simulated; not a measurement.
{"formula": "CaYNi4", "space_group": "F-43m", "property": "a calculation that gave no result", "of": {"calculation": "the spins' linear response", "settings": {"transition": "Curie", "functional": "r2SCAN"}}, "method": {"name": "the spins' linear response, for the crystal as relaxed in r²SCAN", "program": "dft"}, "caution": "The crystal's structure or ground state is in some doubt; see the notes after the results.", "structure": {"cell": {"a": 7.113}, "sites": [["Ca", "4a", 0, 0, 0], ["Y", "4c", 0.25, 0.25, 0.25], ["Ni", "16e", 0.6251, 0.6251, 0.6251]], "relaxed_in": "r²SCAN", "starting_structure": "a calculated one from the Open Quantum Materials Database"}, "ground_state": {"method": "r²SCAN", "program": "dft", "energy_above_hull_meV_per_atom": 29, "magnetic_order": "ferromagnetic", "kind_of_order_is_decided_in_this_method": false}, "notes_on_the_results": {"notes": ["The calculation in r²SCAN gave no ordering temperature. In this calculation the moments die, so there is nothing to couple.", "The remaining notes are on the crystal's structure and ground state.", "The magnetic order is undecided, since the lowest states are too close to rank with confidence. DFT often gives a metal weak moments that the real one lacks, so this one's may not be real."]}, "run_times": {"this_calculation": ["r²SCAN single point (6 atoms, 6×6×6 k-mesh, spin-polarised, light settings): 9 s on 4 vCPUs (AMD EPYC)."]}}